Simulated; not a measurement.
{"formula": "PdS2", "space_group": "Pbca", "property": "relaxed structure and ground state", "method": {"name": "LAK", "program": "VASP 6.6.1", "in_general": "The crystal is relaxed with density functional theory in VASP, a plane-wave PAW code, using LAK, a meta-GGA functional, with spin. DFT starts from a learned potential's guess (PET-MAD or PET-OMat) where that lies near the starting structure, and from the starting structure too where the guess goes far. A few collinear magnetic orders are tried wherever a moment survives, and the relaxation keeps the starting symmetry unless such an order lowers it. All this is at 0 K, for perfectly ordered crystals, without zero-point energy, spin–orbit coupling, a Hubbard U or long-range dispersion forces. VASP gives the energies, forces and stresses, and our own optimiser moves the atoms and the cell, with the stress corrected for the finite cutoff."}, "structure": {"cell": {"a": 5.569, "b": 5.651, "c": 8.136}, "sites": [["Pd", "4a", 0, 0, 0], ["S", "8c", 0.1024, 0.1075, 0.4238]], "relaxed_in": "LAK", "starting_structure": "a measured one from the Crystallography Open Database", "before_relaxation": {"space_group": "Pbca", "cell": {"a": 5.46, "b": 5.541, "c": 7.531}, "sites": [["Pd", "4a", 0, 0, 0], ["S", "8c", 0.107, 0.112, 0.425]]}}, "values": {"volume_Å3_per_atom": 21.34, "density_g_per_cm3": 4.42, "formation_energy_eV_per_atom": -0.354, "band_gap_eV": 0.43, "least_direct_gap_eV": 1.29, "magnetic_order": "none"}, "measured": ["Measured at an unlisted temperature: a = 5.460 Å, b = 5.541 Å and c = 7.531 Å (Grønvold and Røst, Acta Crystallographica 10, 329, 1957; COD 2310589). The relaxed volume is 12.4% larger. In the measured cell, the relaxed fractional coordinates put every atom within 0.04 Å of its measured place."], "notes_on_the_results": {"notes": ["Relaxed PdS₂: space group Pbca, 12 atoms in the primitive cell, 21.34 Å³ per atom, 4.42 g/cm³", "Neighbours: Pd has 4 S (2 at 2.37 and 2 at 2.38 Å) [PdS₄ square, angles 87 to 93°]. S has 1 S at 2.08 Å and 2 Pd at 2.37 and 2.38 Å. The shortest Pd–Pd distance is 3.97 Å.", "The strongest bonds, judged by their lengths, form layers, and the shortest contact between those is Pd–S at 3.55 Å.", "Formation energy: −0.354 eV per atom, from fcc Pd (space group Fm-3m, ferromagnetic in LAK, unlike the real metal) and orthorhombic S₈ (space group Fddd).", "Magnetism: no moments survive from a start with parallel spins.", "Band gap (LAK): 0.43 eV, indirect, from Γ to a point near k = (0.42, 0.47, 0.03). The least direct gap is 1.29 eV, at a point near k = (0.25, 0, 0). Here k is in the reciprocal axes of the conventional cell."]}, "run_times": {"this_calculation": ["VASP, LAK single point, 2 runs (12 atoms): 2.1 min (24 k-points, spin-polarised, light settings) and 4.8 min (128 k-points) on 4 vCPUs (Intel Xeon).", "The learned potential PET-OMat, finite-difference Hessian to precondition DFT's relaxation, 2 runs (12 atoms): 8 to 13 s each on 4 vCPUs (AMD EPYC).", "VASP, LAK relaxation, 2 runs (12 atoms): 5.0 min (72 k-points, 3 steps) and 5.3 min (36 k-points, 5 steps) on 16 vCPUs (AMD EPYC).", "VASP, LAK single point with band energies (12 atoms, 72 k-points, bands at 171 k-points): 10 min on 16 vCPUs (AMD EPYC).", "Together these used 6.0 vCPU-hours."]}}